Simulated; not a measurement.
{"formula": "In7Ga2", "space_group": "P-31m", "property": "relaxed structure and formation energy", "method": {"name": "r²SCAN", "program": "dft", "known_error": "On alloys and other crystals with few anions or none in our tests, it missed measured formation enthalpies by 0.05 eV per atom and volumes by 1.5% on average. Its competing phases and elements may have used any of our builds. Put on one zero, their energies agreed within 0.13 meV per atom in nine of ten, but about one magnetic run in fifty ended in another state."}, "notes": ["The hull is built from a list of measured and predicted phases of these elements, in the same method. Most of those were relaxed by a learned potential and then loosely by DFT, which in a few left the potential's cell as it was.", "The states at the Fermi level are averaged over about 0.1 eV.", "A label such as In1 counts that element's sites, in the structure's order.", "The formation energy is relative to tetragonal In and α-Ga.", "Our list of phases has no other structure of this formula, so none was compared."], "values": {"formation_energy_eV_per_atom": 0.058, "energy_above_hull_meV_per_atom": 74, "cohesive_energy_eV_per_atom": 2.44, "band_gap_eV": 0.0, "states_at_fermi_level_per_eV_per_atom": 0.4, "unenhanced_sommerfeld_coefficient_mJ_per_K2_per_mol_of_atoms": 0.93, "density_g_per_cm3": 6.73, "volume_Å3_per_atom": 25.88, "magnetic_order": "none", "dimensions_of_bonding": 3, "is_polar": false, "nearest_neighbours_Å": {"In–Ga": 2.91, "In–In": 3.01}, "neighbours": {"In1": "6 In at 3.01 Å", "In2": "2 Ga at 2.91 Å and 5 In at 3.01 to 3.57 Å", "Ga": "6 In at 2.91 Å [octahedron, angles 76 to 102°]"}, "lowest_mixture_of_other_formulas": [{"formula": "In", "space_group": "Cmce", "share_of_atoms": 0.778, "formation_energy_eV_per_atom": -0.019, "lies_below_the_elements_reference": true, "structure_is_by_analogy": true}, {"formula": "Ga", "share_of_atoms": 0.222}], "energy_above_that_mixture_meV_per_atom": 74}, "structure": {"cell": {"a": 7.965, "c": 4.239}, "sites": [["In", "1a", 0, 0, 0], ["In", "6k", 0.3424, 0, 0.2997], ["Ga", "2c", "1/3", "2/3", 0]], "relaxed_in": "r²SCAN", "before_relaxation": {"source": "a calculated one from the Alexandria database", "space_group": "P-31m", "cell": {"a": 8.188, "c": 4.114}, "sites": [["In", "1a", 0, 0, 0], ["In", "6k", 0.3402, 0, 0.3098], ["Ga", "2c", "1/3", "2/3", 0]]}}, "notes_on_the_results": {"notes": ["DFT reaches this structure both by itself and after a learned potential has taken the relaxation's first steps. No distortion of lower symmetry was looked for, except any that an order of spins or orbitals brings, so the crystal may be unstable against one.", "No moments survive from a start with parallel spins."]}, "run_times": {"relaxation_and_ground_state": ["The learned potential PET-MAD, first guess at the structure, which DFT may not use (9 atoms): 13 s on 4 vCPUs (Intel Xeon).", "r²SCAN single point, 5 runs (9 atoms): from 12 s (45 k-points, spin-polarised) to 17 s (588 k-points) on 4 vCPUs (Intel Xeon), summing to 71 s.", "r²SCAN relaxation, 2 runs (9 atoms, 225 k-points): 6 s (6 steps) and 10 s (7 steps) on 16 vCPUs.", "r²SCAN relaxation, 2 runs (9 atoms, 81 k-points): 11 s (2 steps) and 21 s (5 steps) on 4 vCPUs (Intel Xeon).", "r²SCAN single point with band energies (9 atoms, 225 k-points, bands at 171 k-points): 7 s on 16 vCPUs (AMD EPYC).", "Together these used 14 vCPU-minutes."]}}